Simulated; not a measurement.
{"formula": "HfCo4Cu", "space_group": "F-43m", "property": "orbital make-up of the electronic states", "method": {"name": "r²SCAN, with Löwdin's projections of the states", "program": "our DFT code", "known_error": "In our tests on 61 crystals, our DFT code and VASP agreed within 0.05 eV on a centre and 1 point on a share nine times in ten, but another choice of orbitals often changes a share by 10 to 60% of itself, and typically moves a centre by 0.1 eV, or by 0.3 for an early metal's d and 0.7 for a metal's p."}, "notes": ["Our DFT code projects the states on free atoms' orbitals, made orthogonal by Löwdin's method, and our own script averages over energy, so counts and shares are approximate.", "A shell's centre is the mean energy of the middle 80% of its filled states, over all its element's atoms, and its marks are the means around their 10% and 90% points. Its count includes its share of the bonds, so a formally empty shell has one too.", "Energies are from the Fermi level, and states are counted down to −12 eV, or −17 for Hf 5d. A shell may have gaps between its marks, so its centre is a mean and needn't be a level. Weight in a distant band can pull a mark far out, and the centre too.", "Densities of states are of both spins, and are converged to about 5%, except beside narrow peaks and in dips. Those at the Fermi level are averaged over about 0.1 eV, so beside a steep edge they take in its tail.", "The rest of the states lies in shells that aren't named, such as most elements' outer s, or in no orbital, as between the atoms. Most metals' empty p shells aren't projected on, so their neighbours' counts and shares take in part of that weight.", "These states are calculated without spin–orbit coupling, which would split Hf 5d.", "The remaining notes are on the crystal's structure and ground state.", "r²SCAN puts the magnetic metals Cr, Fe and Co too low in energy beside many of their compounds, so one that has been made can seem unstable, most of all where that element is among its competing phases.", "r²SCAN can give a metal moments that are too large, or that the real one lacks, and can choose the wrong order."], "values": {"filled_shells": {"Hf 5d": {"electrons_per_atom": 3.3, "centre_eV": -2.9, "lower_mark_eV": -5.4, "upper_mark_eV": -0.7}, "Co 3d": {"electrons_per_atom": 7.8, "centre_eV": -2.82, "lower_mark_eV": -4.7, "upper_mark_eV": -1.0}, "Cu 3d": {"electrons_per_atom": 9.7, "centre_eV": -2.97, "lower_mark_eV": -4.2, "upper_mark_eV": -1.8}}, "states_at_the_fermi_level_per_eV_per_atom": 1.02, "mean_states_per_eV_per_atom_in_ranges_from_the_fermi_level": {"−1.5 to 0 eV": 0.83, "−0.3 to 0 eV": 0.76, "0 to 0.3 eV": 1.24, "0 to 1.5 eV": 0.88}, "shares_at_the_fermi_level_percent": {"Co 3d": 78, "Hf 5d": 9, "Cu 3d": 2, "the rest": 11}, "states_at_the_fermi_level_per_eV_per_atom_of_its_element": {"Hf 5d": 0.56, "Co 3d": 1.19, "Cu 3d": 0.14}}, "structure": {"cell": {"a": 6.709}, "sites": [["Hf", "4a", 0, 0, 0], ["Co", "16e", 0.625, 0.625, 0.625], ["Cu", "4c", 0.25, 0.25, 0.25]], "relaxed_in": "r²SCAN", "starting_structure": "a calculated one from the Alexandria database"}, "ground_state": {"method": "r²SCAN", "program": "our DFT code", "energy_above_hull_meV_per_atom": 57, "magnetic_order": "ferromagnetic"}, "notes_on_the_results": {"notes": ["Within 1.5 eV of the Fermi level the density of states, per eV and atom and averaged over about 0.1 eV, is highest (1.29) at +0.20 eV. It stays above half of that from −0.28 to +0.38 eV. Within 1.5 eV of the Fermi level it is lowest (0.39) at +1.20 eV."]}, "run_times": {"this_property": ["Our DFT code, r²SCAN single point with density of states (6 atoms, 9×9×9 k-mesh, 17×17×17 k-mesh for the density of states, spin-polarised): 87 s on 4 vCPUs (AMD EPYC)."]}}